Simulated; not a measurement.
{"formula": "Cu2GaAlSe4", "space_group": "I-42m", "property": "electric field gradients and quadrupole couplings", "method": {"name": "r²SCAN", "program": "dft", "known_error": "In our tests on 74 crystals, 83 quadrupole couplings of various elements lay typically 10% from the measured ones, and within 25% four times in five, though small ones can be far off."}, "notes": ["The gradients are for atoms at rest. Vzz is the tensor's principal value of largest size. A coupling is the size of eQVzz/h, for the isotope's tabulated quadrupole moment Q (Stone, IAEA, INDC(NDS)-0833, 2021).", "The remaining notes are on the crystal's structure and ground state.", "r²SCAN puts Cu's and Ag's filled d levels too high, so such a compound's gap is typically 0.6 to 1.1 eV too narrow, and can close."], "caution": "Some of these results are doubtful; see the notes after them.", "values": {"sites": {"Cu": {"Vzz_1e21_V_per_m2": -1.55, "asymmetry": 0.0, "Vzz_axis": "along c", "isotope": "63Cu", "quadrupole_coupling_size_MHz": 8.23, "highest_NQR_line_MHz": 4.11}, "Ga": {"Vzz_1e21_V_per_m2": 1.16, "asymmetry": 0.0, "isotope": "69Ga", "quadrupole_coupling_size_MHz": 4.78, "highest_NQR_line_MHz": 2.39}, "Al": {"Vzz_1e21_V_per_m2": 0.32, "asymmetry": 0.0, "isotope": "27Al", "quadrupole_coupling_size_MHz": 1.15, "highest_NQR_line_MHz": 0.345}, "Se": {"Vzz_1e21_V_per_m2": -16.1, "asymmetry": 0.94}}}, "structure": {"cell": {"a": 5.542, "c": 11.294}, "sites": [["Cu", "4d", 0, 0.5, 0.25], ["Ga", "2a", 0, 0, 0], ["Al", "2b", 0, 0, 0.5], ["Se", "8i", 0.2481, 0.2481, 0.3728]], "relaxed_in": "r²SCAN", "starting_structure": "a calculated one from the Alexandria database"}, "ground_state": {"method": "r²SCAN", "program": "dft", "energy_above_hull_meV_per_atom": 13, "magnetic_order": "none"}, "notes_on_the_results": {"notes": ["By Löwdin's projections, Cu's d orbitals hold 9.84 electrons, and dxy + dx²−y² − (dxz + dyz)/2 − dz² is −0.01, with z along the axis of Vzz. These counts move charge from anions to cations, so they compare only between sites with like neighbours, and to about 0.03 electron. A positive imbalance makes Vzz more positive, but uneven p orbitals, which aren't counted, often outweigh it.", "Where the asymmetry is near 1, Vzz's sign and axis say little.", "The remaining notes are on the crystal's structure and ground state.", "Another structure of this formula, one from the Materials Project in space group I-4, lies 12 meV per atom below the crystal."]}, "run_times": {"this_property": ["r²SCAN single point with electric field gradients (8 atoms, 245 k-points): 15 s on 4 vCPUs (AMD EPYC).", "r²SCAN single point (8 atoms, 245 k-points): 17 s on 4 vCPUs (AMD EPYC).", "Together these used 2.1 vCPU-minutes."]}}